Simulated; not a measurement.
{"material": "Nb₃Au₂ on InGaAs₂(001)", "family": "metallic compounds on III–V and II–VI semiconductors", "design": {"semiconductor": "InGaAs2", "face": "(001)", "contact": "Nb3Au2"}, "name": "Nb₃Au₂ on InGaAs₂(001)", "semiconductor": "InGaAs2", "semiconductor_face": "(001)", "contact": "Nb3Au2", "contact_structure": "relaxed from COD 1510447", "contact_space_group": "I4/mmm", "spin": "none, so any magnetic order is left out", "terminating_element": null, "segregated_element": null, "method": "Periodic cells of alternating semiconductor and contact, each with two interfaces and its own orientation of the contact, which takes the strain. The learned potential PET-MAD chose each cell's endings and arrangement. Our DFT code then relaxed all but the semiconductor's middle in r²SCAN (PAW, 480 eV). A barrier joins r²SCAN's Fermi level to the bulk's HSE06 band edges through the electrostatic potential in that middle, with spin–orbit coupling in the valence edge. It and the interface energy are means of the cell's two interfaces. The interface energy is against the bulk semiconductor and the strained contact, whose strain energy is the learned potential's, at the chemical potentials given, which are in the middle of any range that is left free, and against the pure element for any added atoms. That with no reservoir has each cell at the potentials that favour it least, of those that the two crystals allow with the difference between the two mixed elements held as given. A relaxation has settled once its forces are under 0.12 eV/Å and the next step promises under 0.03 eV, or once they are under 0.35 eV/Å and two steps have gained under 0.03 eV.", "check_against_measurements": {"summary": "This method failed its comparison with measurements on such contacts. Against 47 published barriers of cleanly laid contacts on III–V crystals, nearly all pure metals and two on an antimony-covered face, it was 0.30 eV off (root mean square), and 0.19 eV too low on average. The difference between two contacts on one crystal was 0.22 eV off, which is worse than the 0.17 eV of predicting none, though the difference between two semiconductors under one metal did beat that. These compounds, the ordered alloys and interface energies are unchecked. So these values are this method's, and aren't known to be a real contact's.", "properties": {}}, "notes": ["with one cell, the barrier is that of the arrangement found, and another search could give a different one", "arsenic's chemical potential is against its layers as r²SCAN relaxed them, which lie much further apart than in grey arsenic", "every interface is clean and at 0 K; the search lets the outer 3 to 4 Å of each crystal mix, which for a reactive metal can take up most or all of the contact, as that may be only 11 Å thick", "the search is short and can miss the lowest arrangement, and the barriers have no image lowering or band bending", "the k-mesh is shifted to leave out the zone's centre, so states at a band's very edge aren't sampled; a negative barrier means that the Fermi level lies in the band, and its size is rough", "VASP supplied the band edges' small steps from the k-mesh to the true extrema, and the spin–orbit shift", "the two mixed elements' chemical potentials differ as the energies of formation of InAs and GaAs do, or as nearly as the contact allows", "InGaAs₂ is an ordered crystal, which stands for the alloy with equal parts"], "caution": "Some of these results are doubtful; see the notes after them.", "electron_barrier_eV": -0.07, "hole_barrier_eV": 0.59, "hse06_band_gap_eV": 0.52, "interface_energy_J_per_m2": 0.36, "interface_energy_with_no_reservoir_J_per_m2": 0.9, "values_are": "means over the cells", "cells_without_a_result": 0, "barrier_standard_error_eV": 0.14, "barrier_standard_error_is": "from the 0.14 eV by which such a contact's cells usually scatter", "chemical_potentials_against_the_elements_eV": {"In": -0.36, "Ga": -0.49, "As": -0.36, "Nb": -0.16, "Au": -0.24}, "cells": [{"contact_face": "(001)", "contact_strains_percent": [-3.5, -3.5], "area_angstrom2": 86.3, "formula": "As47Au17Ga21In20Nb48", "electron_barrier_eV": -0.07, "hole_barrier_eV": 0.59, "interface_energy_J_per_m2": 0.36, "rough_electron_barriers_at_the_semiconductors_upper_and_lower_faces_from_the_field_in_its_middle_eV": [-0.02, -0.12], "k_mesh": [4, 4, 1], "largest_force_eV_per_angstrom": 0.102, "relaxation_settled": true, "thickest_mixed_layer_angstrom": 0.3, "contact_atoms": 65, "contact_atoms_over_3.6_angstrom_from_the_semiconductors": 35, "structure_from_the_learned_potential": {"lattice_angstrom": [[4.154, 8.308, 0.0], [-8.308, 4.154, 0.0], [0.021, -3.945, 38.421]], "species": ["Nb", "Nb", "Nb", "Nb", "Nb", "Nb", "Nb", "Nb", "Nb", "Nb", "Nb", "Nb", "Nb", "Nb", "Nb", "Nb", "Nb", "Nb", "Nb", "Nb", "Nb", "Nb", "Nb", "Nb", "As", "As", "As", "As", "As", "Ga", "As", "In", "In", "In", "In", "In", "As", "As", "As", "As", "As", "Ga", "Ga", "Ga", "Ga", "Ga", "As", "As", "As", "As", "As", "In", "In", "In", "In", "In", "As", "As", "As", "As", "As", "Ga", "Ga", "Ga", "Ga", "Ga", "As", "As", "As", "As", "As", "In", "In", "In", "In", "In", "As", "As", "As", "As", "As", "Ga", "Ga", "Ga", "Ga", "Ga", "As", "As", "As", "As", "As", "In", "In", "In", "In", "In", "As", "As", "As", "As", "As", "Ga", "Ga", "Ga", "Ga", "Ga", "Au", "As", "As", "As", "As", "As", "As", "Nb", "Nb", "Nb", "Nb", "Nb", "Nb", "Nb", "Nb", "Nb", "Nb", "Nb", "Nb", "Nb", "Nb", "Nb", "Nb", "Nb", "Nb", "Nb", "Nb", "Nb", "Nb", "Nb", "Nb", "Au", "Au", "Au", "Au", "Au", "Au", "Au", "Au", "Au", "Au", "Au", "Au", "Au", "Au", "Au", "Au"], "cartesian_positions_angstrom": [[-2.791, 4.048, -16.67], [0.351, 5.084, -16.667], [-0.708, 8.22, -16.668], [2.429, 9.264, -16.667], [-3.844, 7.167, -16.655], [-1.767, 11.331, -16.649], [-4.856, 10.303, -16.648], [-6.94, 6.131, -16.647], [-1.737, 6.111, -15.138], [0.335, 10.295, -15.121], [1.391, 7.201, -15.095], [-0.699, 3.014, -15.065], [-4.886, 5.081, -15.067], [-5.898, 8.21, -15.07], [-2.792, 9.256, -15.059], [-3.823, 12.397, -15.035], [0.348, 5.115, -13.489], [-3.8, 7.099, -13.472], [-0.702, 8.141, -13.499], [-2.764, 4.104, -13.423], [-4.876, 10.333, -13.416], [-1.788, 11.307, -13.314], [-1.729, 0.988, -13.265], [-6.922, 6.181, -13.234], [0.279, 10.275, -12.389], [1.304, 7.186, -12.249], [-0.703, 3.193, -12.197], [-4.809, 5.052, -12.23], [-3.831, 12.381, -12.168], [-2.801, 9.074, -12.179], [-5.814, 8.278, -12.153], [-2.085, 6.397, -10.956], [-2.076, 10.7, -10.223], [-1.962, 1.583, -10.248], [-6.236, 6.255, -10.122], [2.102, 5.958, -9.975], [-0.221, 6.194, -8.825], [-3.957, 6.285, -8.814], [-4.088, 2.101, -8.712], [-0.013, 2.053, -8.548], [-4.077, 10.423, -8.538], [-4.09, 4.218, -7.359], [-4.117, 8.247, -7.289], [-0.001, 0.02, -7.147], [-0.058, 4.205, -7.287], [-0.045, 8.286, -7.367], [-6.164, 4.155, -5.932], [2.072, 4.16, -5.963], [2.017, 8.302, -5.928], [-2.089, 4.162, -5.91], [-2.065, 8.301, -5.925], [-2.077, 10.385, -4.323], [-6.231, 6.231, -4.323], [2.077, 6.231, -4.323], [-2.077, 2.077, -4.323], [-2.077, 6.231, -4.323], [-4.154, 2.077, -2.726], [-4.154, 6.231, -2.726], [-4.154, 10.385, -2.726], [0.0, 2.077, -2.726], [0.0, 6.231, -2.726], [-4.154, 4.154, -1.363], [-4.154, 8.308, -1.363], [0.0, 0.0, -1.363], [0.0, 4.154, -1.363], [0.0, 8.308, -1.363], [-6.231, 4.154, 0.0], [2.077, 4.154, 0.0], [2.077, 8.308, 0.0], [-2.077, 4.154, 0.0], [-2.077, 8.308, 0.0], [-2.077, 10.385, 1.597], [-6.231, 6.231, 1.597], [2.077, 6.231, 1.597], [-2.077, 2.077, 1.597], [-2.077, 6.231, 1.597], [-4.154, 2.077, 3.195], [-4.154, 6.231, 3.195], [-4.154, 10.385, 3.195], [0.0, 2.077, 3.195], [0.0, 6.231, 3.195], [-4.154, 4.154, 4.557], [-4.154, 8.308, 4.557], [0.0, 0.0, 4.557], [0.0, 4.154, 4.557], [0.0, 8.308, 4.557], [-6.23, 4.167, 5.946], [2.07, 4.115, 5.937], [2.079, 8.276, 5.909], [-2.078, 4.117, 5.98], [-2.073, 8.379, 5.891], [-2.063, 6.309, 7.439], [2.169, 6.199, 7.494], [-6.296, 6.216, 7.582], [-2.117, 10.416, 7.552], [-2.078, 1.976, 7.573], [0.046, 6.192, 9.042], [-4.138, 6.397, 9.078], [-4.156, 10.418, 9.2], [-0.052, 10.363, 9.198], [-0.03, 1.9, 9.27], [-0.799, 4.104, 10.019], [-3.261, 4.32, 10.002], [-0.102, 8.187, 10.442], [-4.046, 8.384, 10.648], [3.983, 8.178, 10.863], [-3.93, 3.185, 12.13], [-1.704, 7.371, 12.345], [1.428, 8.521, 12.443], [2.389, 5.341, 12.468], [-2.656, 10.588, 12.513], [-4.953, 6.245, 12.541], [-0.649, 4.154, 12.543], [-3.792, 8.419, 13.44], [3.505, 7.46, 13.542], [-2.77, 5.292, 13.573], [0.358, 6.348, 13.637], [-0.714, 9.406, 13.758], [1.403, 3.216, 13.759], [-1.739, 2.189, 13.786], [-5.927, 4.294, 13.841], [-1.743, 7.369, 15.292], [2.45, 5.323, 15.298], [-3.806, 3.225, 15.333], [-2.784, 10.48, 15.349], [1.386, 8.402, 15.355], [-4.819, 6.369, 15.366], [0.335, 1.158, 15.37], [-0.686, 4.289, 15.374], [-2.765, 5.311, 16.907], [0.356, 6.345, 16.919], [3.463, 7.374, 16.919], [-3.808, 8.429, 16.928], [-1.736, 2.193, 16.924], [-0.706, 9.439, 16.94], [-5.876, 4.264, 16.945], [1.406, 3.258, 16.945], [-4.833, 6.342, 18.518], [-2.769, 10.502, 18.519], [2.429, 5.32, 18.524], [-0.697, 4.268, 18.518], [0.351, 1.161, 18.504], [1.392, 8.42, 18.513], [-1.733, 7.362, 18.507], [-3.799, 3.223, 18.509], [-5.874, 4.267, 20.164], [-3.798, 8.42, 20.163], [1.394, 3.232, 20.169], [-1.725, 2.185, 20.173], [3.474, 7.393, 20.168], [0.342, 6.344, 20.166], [-2.772, 5.295, 20.186], [-0.694, 9.447, 20.165]]}, "structure_relaxed_in_r2scan": {"lattice_angstrom": [[4.154, 8.308, 0.0], [-8.308, 4.154, 0.0], [-0.002, -3.927, 38.337]], "species": ["Nb", "Nb", "Nb", "Nb", "Nb", "Nb", "Nb", "Nb", "Nb", "Nb", "Nb", "Nb", "Nb", "Nb", "Nb", "Nb", "Nb", "Nb", "Nb", "Nb", "Nb", "Nb", "Nb", "Nb", "As", "As", "As", "As", "As", "Ga", "As", "In", "In", "In", "In", "In", "As", "As", "As", "As", "As", "Ga", "Ga", "Ga", "Ga", "Ga", "As", "As", "As", "As", "As", "In", "In", "In", "In", "In", "As", "As", "As", "As", "As", "Ga", "Ga", "Ga", "Ga", "Ga", "As", "As", "As", "As", "As", "In", "In", "In", "In", "In", "As", "As", "As", "As", "As", "Ga", "Ga", "Ga", "Ga", "Ga", "As", "As", "As", "As", "As", "In", "In", "In", "In", "In", "As", "As", "As", "As", "As", "Ga", "Ga", "Ga", "Ga", "Ga", "Au", "As", "As", "As", "As", "As", "As", "Nb", "Nb", "Nb", "Nb", "Nb", "Nb", "Nb", "Nb", "Nb", "Nb", "Nb", "Nb", "Nb", "Nb", "Nb", "Nb", "Nb", "Nb", "Nb", "Nb", "Nb", "Nb", "Nb", "Nb", "Au", "Au", "Au", "Au", "Au", "Au", "Au", "Au", "Au", "Au", "Au", "Au", "Au", "Au", "Au", "Au"], "cartesian_positions_angstrom": [[-2.759, 4.035, -16.654], [0.371, 5.077, -16.636], [-0.696, 8.192, -16.641], [2.447, 9.251, -16.669], [-3.831, 7.154, -16.602], [-1.754, 11.323, -16.659], [-4.844, 10.315, -16.651], [-6.921, 6.12, -16.63], [-1.732, 6.096, -15.077], [0.345, 10.271, -15.128], [1.386, 7.172, -15.097], [-0.686, 3.0, -15.043], [-4.86, 5.061, -15.06], [-5.884, 8.199, -15.063], [-2.789, 9.234, -15.034], [-3.812, 12.37, -15.024], [0.376, 5.066, -13.534], [-3.813, 7.093, -13.515], [-0.693, 8.139, -13.569], [-2.764, 4.032, -13.518], [-4.885, 10.334, -13.467], [-1.761, 11.316, -13.441], [-1.715, 0.96, -13.304], [-6.923, 6.135, -13.27], [0.265, 10.237, -12.358], [1.274, 7.17, -12.243], [-0.701, 3.169, -12.161], [-4.772, 5.024, -12.189], [-3.802, 12.338, -12.105], [-2.809, 9.101, -12.13], [-5.778, 8.246, -12.089], [-2.124, 6.532, -10.92], [-2.072, 10.591, -10.156], [-1.924, 1.398, -10.253], [-6.258, 6.228, -10.129], [2.084, 6.0, -9.983], [-0.248, 6.208, -8.814], [-3.978, 6.287, -8.781], [-4.048, 2.113, -8.699], [-0.015, 2.061, -8.528], [-4.121, 10.445, -8.5], [-4.092, 4.218, -7.356], [-4.144, 8.264, -7.282], [-0.002, 0.041, -7.134], [-0.063, 4.21, -7.3], [-0.058, 8.308, -7.369], [-6.163, 4.157, -5.922], [2.053, 4.164, -5.952], [2.005, 8.306, -5.919], [-2.089, 4.161, -5.906], [-2.078, 8.306, -5.921], [-2.077, 10.385, -4.323], [-6.231, 6.231, -4.323], [2.077, 6.231, -4.323], [-2.077, 2.077, -4.323], [-2.077, 6.231, -4.323], [-4.154, 2.077, -2.726], [-4.154, 6.231, -2.726], [-4.154, 10.385, -2.726], [0.0, 2.077, -2.726], [0.0, 6.231, -2.726], [-4.154, 4.154, -1.363], [-4.154, 8.308, -1.363], [0.0, 0.0, -1.363], [0.0, 4.154, -1.363], [0.0, 8.308, -1.363], [-6.231, 4.154, 0.0], [2.077, 4.154, 0.0], [2.077, 8.308, 0.0], [-2.077, 4.154, 0.0], [-2.077, 8.308, 0.0], [-2.077, 10.385, 1.597], [-6.231, 6.231, 1.597], [2.077, 6.231, 1.597], [-2.077, 2.077, 1.597], [-2.077, 6.231, 1.597], [-4.154, 2.077, 3.195], [-4.154, 6.231, 3.195], [-4.154, 10.385, 3.195], [0.0, 2.077, 3.195], [0.0, 6.231, 3.195], [-4.154, 4.154, 4.557], [-4.154, 8.308, 4.557], [0.0, 0.0, 4.557], [0.0, 4.154, 4.557], [0.0, 8.308, 4.557], [-6.233, 4.174, 5.931], [2.072, 4.105, 5.93], [2.082, 8.272, 5.9], [-2.073, 4.114, 5.97], [-2.075, 8.362, 5.887], [-2.07, 6.3, 7.462], [2.144, 6.191, 7.494], [-6.28, 6.21, 7.6], [-2.103, 10.415, 7.531], [-2.044, 1.964, 7.579], [0.048, 6.202, 9.062], [-4.134, 6.366, 9.111], [-4.15, 10.407, 9.17], [-0.038, 10.366, 9.146], [-0.005, 1.898, 9.294], [-0.823, 4.105, 10.047], [-3.298, 4.268, 10.055], [-0.124, 8.227, 10.446], [-4.012, 8.39, 10.643], [3.948, 8.134, 10.853], [-3.854, 3.202, 12.24], [-1.731, 7.389, 12.298], [1.438, 8.574, 12.388], [2.394, 5.361, 12.37], [-2.628, 10.593, 12.446], [-4.974, 6.277, 12.513], [-0.659, 4.166, 12.531], [-3.801, 8.45, 13.469], [3.505, 7.449, 13.558], [-2.769, 5.345, 13.639], [0.364, 6.372, 13.64], [-0.719, 9.411, 13.809], [1.402, 3.239, 13.806], [-1.718, 2.193, 13.831], [-5.915, 4.3, 13.834], [-1.735, 7.401, 15.284], [2.43, 5.325, 15.257], [-3.814, 3.237, 15.334], [-2.782, 10.512, 15.319], [1.386, 8.412, 15.315], [-4.831, 6.367, 15.352], [0.352, 1.158, 15.339], [-0.684, 4.301, 15.357], [-2.762, 5.34, 16.874], [0.349, 6.357, 16.889], [3.46, 7.386, 16.869], [-3.812, 8.454, 16.922], [-1.732, 2.183, 16.87], [-0.71, 9.447, 16.893], [-5.881, 4.278, 16.892], [1.389, 3.246, 16.919], [-4.836, 6.36, 18.476], [-2.757, 10.519, 18.465], [2.42, 5.334, 18.46], [-0.709, 4.275, 18.46], [0.345, 1.158, 18.471], [1.383, 8.423, 18.461], [-1.734, 7.377, 18.466], [-3.802, 3.231, 18.445], [-5.868, 4.276, 20.128], [-3.802, 8.45, 20.105], [1.385, 3.253, 20.108], [-1.741, 2.197, 20.131], [3.476, 7.394, 20.124], [0.334, 6.345, 20.117], [-2.784, 5.297, 20.139], [-0.693, 9.465, 20.126]]}}], "notes_on_the_results": {"notes": ["in cell 1 the two interfaces together are rich in the semiconductor's anions, as the search could choose among a face's endings and add atoms; a real contact with fewer to draw on could have another barrier", "at electron barriers under 0.17 eV the Fermi level is inside r²SCAN's own conduction band, whose electrons may hold the barrier up", "the search could add or remove atoms at the chemical potentials given, as if from a reservoir, and the interface energy includes what that gained; had the two crystals been their only source, with pure elements left over or the alloy's proportions shifted, the same cells would give 0.90 J/m², or less if those elements reacted in turn", "along (001) this ordered alloy is a stack of pure planes, and the search tried only three of each face's four endings, so which parent compound's layer meets the contact, and a surplus of up to a plane, may come from that limit or from only a slight preference", "the calculated gap is 0.2 to 0.4 eV narrower than the measured one"]}, "run_times": ["structure search with the learned potential PET-MAD (153 atoms): 1,065 s on 16 vCPUs (AMD EPYC).", "r²SCAN relaxation in our DFT code (153 atoms): 373 s on 16 vCPUs (Intel Xeon).", "r²SCAN single point in our DFT code (153 atoms): 486 s on 60 vCPUs (AMD EPYC)."]}